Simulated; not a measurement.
{"material": "amorphous La₄₀Al₃₈Ge₂₂ oxide", "nominal_atomic_percent": {"Al": 14.56, "Ge": 8.43, "La": 15.33, "O": 61.69}, "how_its_cells_were_made": "The learned potential PET-MAD-S 1.6 cooled 6 melts of about 100 atoms (starting temperature 3500 to 4400 K) at 77 to 96 K/ps, with its pressure corrected to DFT's, to 45% of their starting temperature, and then to 300 K in a few ps. VASP, in r²SCAN+rVV10 without spin, then relaxed each glass's atoms and volume at 0 K. Springs kept the hot anions from pairing. So fast a quench leaves more disorder than a real glass has, and the composition may really crystallise or unmix.", "cell": "Number 1 of 6. One cell's values scatter about the glass's.", "atoms_in_the_cell": {"Al": 15, "Ge": 8, "La": 15, "O": 61}, "structure": {"method": "A learned potential's quench, last relaxed in r²SCAN+rVV10 by our DFT code.", "cubic_cell_side_angstrom": 11.288, "positions_angstrom": {"Al": [[9.31, 8.81, 3.31], [9.91, 6.11, 1.58], [1.89, 1.7, 7.02], [3.41, 6.79, 8.92], [3.8, 8.72, 0.98], [6.39, 9.53, 4.49], [6.68, 7.66, 10.34], [4.87, 10.34, 10.05], [9.4, 8.7, 0.1], [11.25, 10.33, 1.86], [4.75, 5.89, 11.26], [8.13, 3.22, 1.06], [0.6, 4.47, 7.27], [2.92, 3.7, 10.08], [6.86, 1.4, 10.15]], "Ge": [[10.8, 1.99, 2.52], [3.31, 8.7, 3.87], [6.67, 4.21, 5.43], [9.35, 10.96, 9.37], [4.51, 1.48, 8.32], [0.74, 7.27, 3.35], [5.34, 3.36, 2.86], [10.64, 2.37, 5.54]], "La": [[6.54, 6.88, 2.49], [3.76, 4.32, 6.88], [2.53, 4.59, 1.88], [9.3, 8.41, 7.1], [7.46, 0.62, 6.17], [1.36, 10.23, 9.31], [6.05, 7.5, 7.32], [2.92, 0.78, 1.05], [0.48, 6.19, 10.03], [1.61, 7.38, 6.57], [11.26, 2.52, 10.62], [9.53, 5.34, 4.69], [7.05, 10.61, 1.49], [0.35, 10.61, 5.44], [8.44, 4.77, 8.37]], "O": [[2.49, 7.08, 3.6], [0.31, 5.93, 2.27], [5.0, 8.39, 4.24], [0.99, 2.53, 1.8], [4.96, 6.62, 9.65], [1.03, 1.89, 5.47], [10.08, 9.42, 9.94], [10.29, 3.0, 3.9], [10.42, 3.8, 6.52], [11.24, 6.99, 4.86], [9.2, 7.07, 2.88], [4.9, 5.04, 2.55], [5.46, 9.02, 1.4], [1.48, 0.1, 7.41], [3.55, 6.98, 0.76], [5.58, 0.43, 11.01], [0.86, 10.9, 0.52], [6.3, 1.37, 8.4], [3.67, 1.81, 6.79], [1.43, 4.4, 11.08], [8.15, 0.22, 10.53], [1.78, 4.99, 6.06], [11.09, 0.33, 3.08], [3.88, 2.5, 2.4], [2.36, 2.0, 10.56], [7.55, 2.91, 10.69], [0.15, 9.1, 7.27], [11.26, 6.04, 7.79], [6.01, 5.07, 6.82], [3.0, 9.54, 2.37], [3.84, 6.89, 7.2], [6.41, 6.34, 0.31], [7.71, 8.63, 0.14], [5.35, 3.3, 4.68], [7.25, 5.29, 4.19], [7.52, 8.96, 3.26], [9.75, 0.94, 5.84], [4.25, 3.07, 9.0], [8.94, 4.71, 1.5], [2.06, 7.88, 9.12], [2.68, 5.19, 8.97], [6.91, 9.28, 6.13], [5.84, 9.03, 9.46], [6.83, 2.75, 2.18], [10.23, 4.34, 9.65], [0.23, 8.88, 2.9], [10.2, 7.17, 0.25], [9.53, 2.03, 1.31], [1.38, 3.06, 8.02], [2.4, 9.32, 5.19], [9.65, 9.39, 4.92], [3.95, 11.2, 8.8], [8.56, 6.26, 6.5], [10.73, 0.69, 9.28], [7.7, 6.98, 9.01], [7.86, 3.14, 6.11], [9.58, 9.72, 1.62], [8.58, 10.61, 7.86], [4.01, 4.34, 0.05], [3.44, 9.87, 10.99], [6.45, 11.23, 4.16]]}}, "density": {"method": "The volume that VASP's r²SCAN+rVV10 gave after the learned potential's quench.", "known_error": "It was 4% from the measured density (root mean square) in 45 oxide glasses and dense films.", "g_per_cm3": 4.67}, "thermal_conductivity": {"method": "Calculated by the harmonic theory of Allen and Feldman, in r²SCAN+rVV10 without spin, by our plane-wave PAW DFT code. That relaxed the cell's atoms again at its volume, to 0.003 eV/Å, and found its force constants by perturbation theory, at 500 eV and Γ. They were interpolated to 4×4×4 wavevectors, with the long-ranged forces of the Born charges. A mode's diffusivity sums its couplings to the others by the heat flux, and we gave that sum's delta function a Gaussian's standard deviation of 1.1 meV, which is four spacings of the lower half of the modes. The modes have Bose–Einstein statistics, and the structure is frozen at every temperature. Anharmonicity, the long free paths of sound waves, any electrons' heat and a film's interfaces are left out.", "known_error": "It usually reads low, and it failed its check on films. For about 55 bulk oxide glasses at room temperature, it gave a median 0.8 of the measured value, and 0.65 to 1.1 for eight in ten. About a quarter of those were measured as diffusivities, which we multiplied by our own heat capacities. For 19 oxide and nitride films the median was 0.8 too, but that range was 0.5 to 1.6, and it predicted the changes between one laboratory's films no better than assuming none. In–Zn and In–Ga–Zn oxides read 0.45 to 0.75, and no oxide of Hf or Zr could be checked. Other temperatures are nearly unchecked, and the cold values can be much lower still, as Si₃N₄'s was at 100 K.", "at_300_k_w_per_m_k": 0.668, "along_x_y_and_z_at_300_k_w_per_m_k": [0.73, 0.686, 0.588], "by_temperature_w_per_m_k": {"100 K": 0.359, "150 K": 0.482, "200 K": 0.567, "250 K": 0.626, "300 K": 0.668, "400 K": 0.721, "500 K": 0.751, "600 K": 0.769}}, "dielectric_response": {"method": "Perturbation theory in r²SCAN+rVV10 by our DFT code, on a shifted 2×2×2 mesh, with the ions' part from the harmonic modes at Γ. One soft mode can dominate that part in a cell.", "known_error": "These weren't themselves checked against measurements. In 356 oxide cells both constants were a median 2% above those of a method in VASP, whose static constant erred by about 25% against measured oxides. That one was 1.6 to 1.8 times too high for five of nine films with much La or Zr, and only 0.4 to 0.6 of the four highest measured constants, those of Nb₂O₅, SrTa₂O₆, LaLuO₃ and a bismuth borate.", "electronic_dielectric_constant": 3.3, "static_dielectric_constant": 12.9, "mean_born_charges_e": {"Al": 2.66, "Ge": 3.22, "La": 3.96, "O": -2.05}}, "run_times": ["r²SCAN+rVV10 relaxation, perturbation theory with a field and Allen–Feldman sums in our DFT code (99 atoms): 929 s on 16 vCPUs (AMD EPYC)."]}